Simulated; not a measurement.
{"formula": "CoPdGe2", "space_group": "Pmc2_1", "property": "altermagnetism and spin splitting", "method": {"name": "r²SCAN", "program": "dft", "known_error": "Its classing of a given order agreed with a second analysis for all 137 antiferromagnets in our tests, so it is as sure as the calculated order and structure."}, "notes": ["The remaining notes are on the crystal's structure and ground state.", "r²SCAN puts the magnetic metals Cr, Fe and Co too low in energy beside many of their compounds, so one that has been made can seem unstable, most of all where that element is among its competing phases."], "caution": "The crystal's structure or ground state is in some doubt; see the notes after the results.", "structure": {"cell": {"a": 3.47, "b": 6.158, "c": 5.435}, "sites": [["Co", "2a", 0, 0.0458, 0], ["Pd", "2b", 0.5, 0.4374, 0.0036], ["Ge", "2a", 0, 0.3075, 0.3179], ["Ge", "2b", 0.5, 0.1456, 0.6974]], "relaxed_in": "r²SCAN", "starting_structure": "a calculated one, made by putting other elements into a structure from the Materials Project or the Crystallography Open Database and relaxing it with the learned potential PET-OMat"}, "values": {"is_altermagnet": false, "largest_spin_moment_within_a_sphere_μB": 0.66}, "ground_state": {"method": "r²SCAN", "program": "dft", "energy_above_hull_meV_per_atom": 10, "magnetic_order": "antiferromagnetic"}, "notes_on_the_results": {"notes": ["In the calculated order, spins are opposed in all of the Co–Co pairs at 2.78 Å and in all at 3.47 Å. The real crystal's pattern can be another.", "It isn't an altermagnet, since a translation takes one spin's atoms to the other's, which makes the two spins' bands the same at every k-point. None of the orders that were searched is one.", "The remaining notes are on the crystal's structure and ground state.", "DFT often gives a metal weak moments that the real one lacks, so this one's may not be real."]}}